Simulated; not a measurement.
{"formula": "BiNbO4", "space_group": "P-1", "property": "lattice thermal conductivity", "of": {"temperature_K": 600}, "method": {"name": "the phonons' Boltzmann equation with three-phonon, four-phonon and isotope scattering, and wave-like tunnelling between branches, on forces from r²SCAN", "program": "The DFT code, phono3py 4.13 and FourPhonon 1.3, with our own scripts for the force constants", "known_error": "In our tests near 300 K, some in PBEsol, crystals that were too anharmonic for this method or had imaginary modes came out at 0.3 to 4 times the measured value."}, "notes": ["An element's sites are numbered in the order in which the structure lists them.", "Wavevectors q are in the reciprocal axes of the conventional cell.", "The vibrations are calculated without spin–orbit coupling, which can shift them with such heavy atoms.", "The remaining notes are on the crystal's structure and ground state.", "A real form can lie above another if it is made at high pressure or temperature. DFT can also misrank two forms, as r²SCAN puts rutile above anatase, and hcp Co above bcc.", "With spin–orbit coupling a gap in r²SCAN is usually too narrow, so it needn't be nearer the real one than the gap without."], "caution": "Some of these results are doubtful; see the notes after them.", "values": {"conductivity_W_per_m_K": null}, "structure": {"cell": {"a": 5.543, "b": 7.651, "c": 7.973, "alpha": 77.79, "beta": 89.74, "gamma": 92.86}, "sites": [["Bi", "2i", 0.2169, 0.1667, 0.1264], ["Bi", "2i", 0.2651, 0.1219, 0.6282], ["Nb", "2i", 0.255, 0.6747, 0.1779], ["Nb", "2i", 0.2768, 0.6554, 0.6783], ["O", "2i", 0.0386, 0.8442, 0.6472], ["O", "2i", 0.0626, 0.4534, 0.7177], ["O", "2i", 0.0586, 0.894, 0.1765], ["O", "2i", 0.2011, 0.6704, 0.9515], ["O", "2i", 0.3434, 0.6808, 0.4472], ["O", "2i", 0.4209, 0.448, 0.2286], ["O", "2i", 0.4599, 0.1701, 0.8612], ["O", "2i", 0.4943, 0.104, 0.3219]], "relaxed_in": "r²SCAN", "starting_structure": "a measured one from the Crystallography Open Database"}, "ground_state": {"method": "r²SCAN", "program": "dft", "energy_above_hull_meV_per_atom": 8, "magnetic_order": "none"}, "notes_on_the_results": {"notes": ["The conductivity isn't settled, since at 600 K the calculated widths of its phonons are on average 9.4% of their frequencies, and we trust this perturbation theory only up to 8%. The fitted force constants give no imaginary phonon.", "The solution itself came to 1.44 W/(m K), as a mean over directions. That and the figures below may be far off, and count as no values. In our tests, crystals that were too anharmonic mostly came out at 0.4 to 0.9 times their measured conductivities, but CuI at 4 times. The force constants were fitted to the forces in 142 randomly displaced supercells, with Born charges found by perturbation theory with r²SCAN.", "By direction, the solution came to 1.51 W/(m K) along a, 1.42 along b and 1.42 along c, and its principal values are 1.38, 1.40 and 1.55. The lowest lies 27° from the normal to a and b.", "The heat capacity is 2.82 MJ/(m³ K). In displacements as large as classical thermal motion's, the cubic forces are 20% of the harmonic ones. The strongest bonds set that figure, which says little of a loosely held atom. Over all the modes, most of which carry little heat, the phonons' widths are on average 9.4% of their frequencies. Four-phonon collisions make 20% of the scattering of those that carry the heat.", "Half of the heat is carried by phonons below 48 cm⁻¹, and nine tenths below 566, in a spectrum that reaches 885. Half is carried by free paths of over 3.9 nm, in modes that hold 0.86% of the heat capacity. Half is carried by phonons that are faster than 2.1 km/s, and half by those that live longer than 2.1 ps. These medians follow whichever modes still carry the heat, so more scattering can raise them.", "By frequency, in steps of 100 cm⁻¹ from zero, the shares of the heat are 65, 11, 6, 4, 3, 3, 2 and 3%, with 4% above 800. By branch, counted from the lowest at each wavevector, the first 6 carry 22, 21, 11, 3, 2 and 1%, and the other 66 together 41%.", "These are the 8 modes with the largest shares of the heat on this mesh of 225 wavevectors, each with its number of equivalent wavevectors, its frequency, speed and lifetime, and their joint share: branch 3 at q = (1/9, 0, 0), ×2, 33 cm⁻¹, 4.7 km/s, 5.7 ps, 3.3%; branch 1 at q = (0, 1/5, 0), ×2, 19 cm⁻¹, 2.3 km/s, 15 ps, 3.1%; branch 2 at q = (1/9, 0, 0), ×2, 20 cm⁻¹, 2.9 km/s, 13 ps, 3.0%; branch 1 at q = (0, 0, 1/5), ×2, 19 cm⁻¹, 2.0 km/s, 18 ps, 2.8%; branch 3 at q = (0, 1/5, 0), ×2, 40 cm⁻¹, 3.7 km/s, 4.8 ps, 2.6%; branch 2 at q = (0, 0, 1/5), ×2, 25 cm⁻¹, 2.6 km/s, 10 ps, 2.6%; branch 1 at q = (1/9, 0, 0), ×2, 17 cm⁻¹, 2.8 km/s, 10 ps, 2.1%; branch 1 at q = (1/9, 1/5, 0), ×2, 27 cm⁻¹, 2.5 km/s, 10 ps, 1.9%. The modes nearest Γ also stand for the longer waves that the mesh misses, so their shares, and those of the lowest frequencies, depend on the mesh. The four-phonon rates are sampled at random, so the lifetime and share of a mode that is scattered mostly that way can be far off.", "It would be 11% higher without four-phonon scattering, the same with one isotope of each element, and the same by relaxation times, which treat every collision as resisting the flow. Tunnelling between modes gives 59% of it, or 0.85 W/(m K), which is left out of the shares of the heat above. Our own correction for the longest sound waves, which phono3py's mesh samples poorly, gives 6% of the conductivity. In grains of 100 nm, whose walls scatter every phonon, it is 1.38 W/(m K), or 96% as much. Of the heat in those grains, tunnelling aside, half is carried below 56 cm⁻¹ and nine tenths below 602, and the lowest three branches carry 50%. With the bulk crystal's tunnelling, the conductivity within such a grain is 1.44 W/(m K) along a, 1.37 along b and 1.37 along c. Tunnelling isn't calculated again for the mean values without four-phonon scattering, with one isotope of each element and in grains, but is held at 0.85 W/(m K).", "By the fitted force constants, the lowest optical mode at Γ is 49 cm⁻¹, with 88% of its kinetic energy on Bi (55% on Bi1 and 33% on Bi2); and the lowest mode of the waves that double the cell, at q = (0, 0, 1/2), is 37 cm⁻¹, with 70% of its kinetic energy on Bi (46% on Bi2 and 24% on Bi1), 19% on Nb (11% on Nb1) and 10% on O. Under 40 cm⁻¹ the fit can be off by tens of cm⁻¹, and can hide a weak instability.", "At 600 K its phonons are strongly damped. Heat then also shifts their frequencies, which is left out, and can change the value by a third or more.", "A separate calculation of its harmonic spectrum, by frozen waves, found no imaginary mode at its own wavevectors.", "The remaining notes are on the crystal's structure and ground state.", "The crystal lies 8 meV per atom above another structure of this formula, a measured one (COD 1532718) in space group Pnna.", "Without spin–orbit coupling, a wide gap in r²SCAN of an oxide of Bi is typically within about 10% of the measured edge of absorption."]}, "run_times": {"this_property": ["Drawing of randomly displaced supercells: 6 s on 4 vCPUs (Intel Xeon).", "r²SCAN single point, 144 runs: from 9 s (72 atoms, 4 k-points) to 49 s (120 atoms, 2×2×2 k-mesh) on 16 vCPUs (AMD EPYC), summing to 47 min.", "r²SCAN single point, 2 runs (72 atoms, 3 k-points): 30 to 32 s each on 4 vCPUs (AMD EPYC).", "r²SCAN DFPT permittivity and Born charges with their ground state (24 atoms, 30 k-points, further k-points of its own for the field's response): 32 s on 16 vCPUs (AMD EPYC).", "phono3py and FourPhonon, phonon Boltzmann transport with three-phonon scattering and randomly sampled four-phonon processes, after a fit of force constants to given forces (24 atoms, 225 three-phonon q-points): 21 min on 16 vCPUs (AMD EPYC).", "Together these used 18 vCPU-hours."]}}